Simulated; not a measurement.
{"formula": "RbAgCuF6", "space_group": "C2", "property": "magnetic ground state among collinear orders", "method": {"name": "r²SCAN", "program": "dft", "known_error": "On insulators without a U in our tests, it told rightly whether a magnet has a net moment or is an antiferromagnet in 124 of 135, missed measured ordered moments by 0.4 μB on average, and gave an order to 9 of 22 that really have none. Its competing phases and elements may have used any of our builds. Put on one zero, their energies agreed within 0.13 meV per atom in nine of ten, but about one magnetic run in fifty ended in another state."}, "notes": ["The moments are spins alone, and a site's is that within a sphere whose radius is about 0.4 of its atom's shortest bond.", "A label such as F2 counts that element's sites, in the structure's order."], "caution": "Some of these results are doubtful; see the notes after them.", "values": {"magnetic_order": "antiferromagnetic", "kind_of_order_is_decided_in_this_method": false, "net_moment_μB_per_formula_unit": 0.0, "site_moments_μB": {"Ag": [0.58, -0.58], "Cu": [1.19, -1.19], "F2": [0.15, -0.15], "F3": [0.21, -0.21]}, "list_of_orders": [{"order": "spins opposed in all of the Ag–Cu pairs at 3.14 Å, all at 3.25 Å and all of the Ag–Ag pairs at 5.89 Å", "energy_meV_per_magnetic_atom": 0.0}, {"order": "Ag opposed to Cu (spins opposed in all of the Ag–Cu pairs at 3.14 Å, all at 3.25 Å and none of the Ag–Ag pairs at 5.89 Å)", "energy_meV_per_magnetic_atom": 0}, {"order": "spins opposed in all of the Ag–Cu pairs at 3.14 Å, half at 3.25 Å and all of the Ag–Ag pairs at 5.89 Å", "energy_meV_per_magnetic_atom": 0.4}, {"order": "the ground state's order (spins opposed in all of the Ag–Cu pairs at 3.14 Å, none at 3.25 Å and none of the Ag–Ag pairs at 5.89 Å)", "energy_meV_per_magnetic_atom": 0.9}]}, "structure": {"cell": {"a": 5.651, "b": 9.433, "c": 5.919, "beta": 91.24}, "sites": [["Rb", "2a", 0, 0, 0], ["Ag", "2b", 0, 0.3282, 0.5], ["Cu", "2b", 0, 0.6618, 0.5], ["F", "4c", 0.1222, 0.5079, 0.683], ["F", "4c", 0.1341, 0.7927, 0.6973], ["F", "4c", 0.2098, 0.1685, 0.6634]], "relaxed_in": "r²SCAN", "starting_structure": "a calculated one from the Alexandria database"}, "ground_state": {"method": "r²SCAN", "program": "dft", "energy_above_hull_meV_per_atom": 44}, "notes_on_the_results": {"notes": ["By their coarse meshes of k-points, the list's energies can be several meV off.", "The lowest orders that were compared lie within 1 meV per magnetic atom of each other, so in this method the crystal would order only below about 10 K, if at all, unless other pairs of spins couple more strongly.", "The magnetic order is undecided, since the lowest states are too close to rank with confidence. One of them has a net moment of 1.0 μB per formula unit, and the values are for another. Spins are opposed in all of the Ag–Cu pairs at 3.15 Å and in none at 3.23 Å. The spins form (010) layers 1.6 to 3.1 Å apart, two up and two down.", "This is the lowest state found from 13 collinear starts. The list's distances and energies, per Ag or Cu atom, are from rougher runs with fewer k-points, on the structure relaxed from parallel spins. With the two compared states relaxed and with the full k-points, this state lies 0.5 meV per Ag or Cu atom below the state that parallel spins led to. The order that is lowest in the list has no final run to set against this one, so the pattern of the opposed spins is in doubt. Some spins of a parallel start turned over by themselves, so there is no relaxed parallel state to compare with. The gap depends on the order: in r²SCAN and on the same k-points, another state, with a net moment of 1.0 μB per formula unit, has a gap that is 0.16 eV wider. The list leaves out further states, from +0.5 up.", "Without a U, the gap in r²SCAN of a compound with moments on an open d shell can be several times too narrow."]}}